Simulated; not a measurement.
{"formula": "Rb2Mg(CO3)2", "space_group": "R-3m", "property": "effective masses", "method": {"name": "r²SCAN without spin–orbit coupling or phonons, as the bare bands' conductivity masses, averaged over each edge's carriers at 300 K", "program": "The DFT code and BoltzTraP2 26.3.1", "known_error": "In our tests against HSE06 with spin–orbit coupling, r²SCAN's mean masses were 8% off for the electrons of 12 semiconductors and 13% off for the holes of nine, which were mostly too light."}, "notes": ["A carrier's mass is the harmonic mean over directions.", "The distance to the next band is the least at one k-point, among the states within 0.1 eV of the edge.", "Values are capped at 50 mₑ. A heavier mass is only rough, and the interpolation's noise can make it far too light.", "The remaining notes are on the crystal's structure and ground state.", "The gap in r²SCAN is typically 20 to 30% too narrow, by our tests."], "values": {"electron_mass_mₑ": 1.4, "electron_masses_by_direction_mₑ": {"in the ab plane": 1.1, "along c": 3.0}, "electron_density_of_states_mass_mₑ": 1.5, "effective_density_of_conduction_states_at_300_K_per_cm3": 4.4e+19, "conduction_bottom_at": "Γ", "distance_to_the_next_conduction_band_eV": 0.27, "hole_mass_mₑ": 2.2, "hole_masses_by_direction_mₑ": {"in the ab plane": 1.5, "along c": "over 50"}, "hole_density_of_states_mass_mₑ": 3.7, "effective_density_of_valence_states_at_300_K_per_cm3": 1.7e+20, "valence_top_at": "Γ", "distance_to_the_next_valence_band_eV": 0.23}, "structure": {"cell": {"a": 5.227, "c": 18.294}, "sites": [["Rb", "6c", 0, 0, 0.2095], ["Mg", "3a", 0, 0, 0], ["C", "6c", 0, 0, 0.3982], ["O", "18h", 0.1425, 0.8575, 0.6003]], "relaxed_in": "r²SCAN", "starting_structure": "a calculated one, made by putting other elements into a structure from the Materials Project or the Crystallography Open Database and relaxing it with the learned potential PET-OMat"}, "ground_state": {"method": "r²SCAN", "program": "dft", "energy_above_hull_meV_per_atom": 11, "magnetic_order": "none"}, "notes_on_the_results": {"notes": ["Holes, whose edge lies at Γ: 1.46 mₑ in the ab plane and 130 along c, with a harmonic mean of 2.18. Their density-of-states mass, with all bands and valleys, is 3.65 mₑ. At the edge's own wavevector, the next band lies 0.29 eV lower. Among the states within 0.1 eV of the edge, that vertical distance falls to about 0.23 eV."]}, "run_times": {"this_property": ["r²SCAN single point with band energies, 3 runs (11 atoms, 108 k-points): from 9 s (bands at 88 k-points) to 12 s (bands at 70 k-points) on 4 vCPUs (Intel Xeon), summing to 31 s.", "r²SCAN single point with band energies, 2 runs (11 atoms, 108 k-points, bands at 320 k-points): 4 to 8 s each on 16 vCPUs.", "BoltzTraP2, band interpolation and Boltzmann transport (11 atoms, 5 bands, 183 irreducible k-points): 5 s on 4 vCPUs (Intel Xeon).", "Together these used 5.6 vCPU-minutes."]}}